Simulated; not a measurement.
{"formula": "Hf5MnZn4", "space_group": "P4/mmm", "property": "electron–phonon coupling and superconductivity", "method": {"name": "Harmonic phonons and their coupling to the electrons by linear response in r²SCAN, without spin–orbit coupling, and then the isotropic Eliashberg equations, with an assumed μ* of 0.13, the conventional value (arXiv:cond-mat/9604124), which we take at the phonons' root mean square energy", "program": "dft", "known_error": "In our tests on 39 superconductors it gave 0.3 to 5.5 times the measured transition temperature, and typically 1.3 times, on 20 its λ was typically 1.5 times the value inferred from experiment, and a few metals that hardly superconduct, or don't, got transitions of up to 12 K."}, "notes": ["The mesh of phonons stands for a supercell 13 Å wide. The electrons' smearing of 0.4 eV, with which the phonons were calculated, can hide a weak charge-density wave. For the sums over the Fermi surface, the phonons and their coupling were interpolated onto a much denser mesh.", "With an eighth of the points on the mesh for the Fermi surface, λ comes out within 1%. The full mesh's density of states is within 3% of the converged one. The phonons' own mesh wasn't refined. At q = (0, 0, 0.5), q = (0.5, 0, 0.5) and q = (0.5, 0.5, 0.5) in the reciprocal axes of the cell that is given, where a distortion would double the primitive cell, the phonons are merely interpolated, so an instability there could be missed.", "A transition temperature of zero means that none was found down to 0.1 K."], "structure": {"cell": {"a": 3.244, "c": 16.403}, "sites": [["Hf", "1a", 0, 0, 0], ["Hf", "2g", 0, 0, 0.2037], ["Hf", "2g", 0, 0, 0.4089], ["Mn", "1d", 0.5, 0.5, 0.5], ["Zn", "2h", 0.5, 0.5, 0.1014], ["Zn", "2h", 0.5, 0.5, 0.3052]], "relaxed_in": "r²SCAN", "starting_structure": "a calculated one from the Open Quantum Materials Database"}, "values": {"electron_phonon_coupling_lambda": 0.16, "lambda_by_the_element_that_moves": {"Hf": 0.09, "Mn": 0.02, "Zn": 0.05}, "three_lowest_branches_share_of_lambda_percent": 16, "most_strongly_coupled_share_of_the_zone_that_gives_half_of_lambda_percent": 38, "superconducting_temperature_K": 0.0, "superconducting_temperature_at_other_mu_star_K": {"0.10": 0, "0.16": 0}, "superconducting_temperature_anisotropic_K": 0.0, "sommerfeld_coefficient_with_phonon_enhancement_mJ_per_K2_per_mol_of_formula_units": 8.3, "states_of_both_spins_at_fermi_level_per_eV_per_atom": 0.3, "plasma_energy_eV": 2.5, "root_mean_square_fermi_speed_1e6_m_per_s": 0.38, "coupling_weighted_logarithmic_mean_phonon_energy_meV": 14, "coupling_weighted_root_mean_square_phonon_energy_meV": 18, "lambda_times_mean_square_phonon_energy_meV2": 51, "phonon_energy_below_which_half_of_lambda_lies_meV": 14, "highest_phonon_energy_meV": 32}, "ground_state": {"method": "r²SCAN", "program": "dft", "energy_above_hull_meV_per_atom": 19, "magnetic_order": "none"}, "run_times": {"this_property": ["r²SCAN single point, 2 runs (10 atoms): 7 s (50 k-points) and 36 s (484 k-points) on 4 vCPUs (Intel Xeon).", "r²SCAN relaxation (10 atoms, 256 k-points, 3 steps): 11 s on 16 vCPUs (Intel Xeon).", "r²SCAN DFPT electron–phonon coupling with its ground state, Boltzmann resistivity and Eliashberg equations (10 atoms, 432 k-points, 16-point q-mesh, 8,192-point fine k- and q-mesh): 21 min on 60 vCPUs (Intel Xeon).", "Together these used 21 vCPU-hours."]}}